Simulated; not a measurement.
{"formula": "RbPtGe2", "space_group": "Cmcm", "property": "plasma frequency and Fermi velocity", "method": {"name": "r²SCAN", "program": "The DFT code and BoltzTraP2 26.3.1", "known_error": "In our tests on 28 metals, its plasma frequencies missed the measured ones by 13% in the median and were mostly too high, most of all in the magnets Fe and FeSn, at 1.7 and 2.6 times the measured."}, "notes": ["BoltzTraP2 interpolated the bands from 3545 irreducible k-points. The sums over the Fermi surface are at 300 K, without spin–orbit coupling. The plasma frequency is Drude's, unscreened. All electrons are taken to have one mean free path λ, which isn't calculated. Correlations that make electrons heavier are left out."], "structure": {"cell": {"a": 4.091, "b": 13.368, "c": 7.28}, "sites": [["Rb", "4c", 0, 0.0417, 0.25], ["Pt", "4c", 0, 0.7749, 0.25], ["Ge", "8f", 0, 0.3204, 0.0529]], "relaxed_in": "r²SCAN", "starting_structure": "a calculated one from the Alexandria database"}, "values": {"plasma_frequency_eV": 3.82, "rms_fermi_velocity_1e5_m_per_s": 6.22, "resistivity_times_mean_free_path_1e-16_ohm_m2": 22.8, "lowest_plasma_frequency_eV": 1.98, "highest_plasma_frequency_eV": 4.85, "resistivity_times_mean_free_path_along_best_axis_1e-16_ohm_m2": 14.4, "resistivity_times_mean_free_path_along_worst_axis_1e-16_ohm_m2": 49.5}, "ground_state": {"method": "r²SCAN", "program": "dft", "energy_above_hull_meV_per_atom": 16, "magnetic_order": "none"}, "notes_on_the_results": {"notes": ["The plasma frequency is 4.85 eV along a, 4.04 along c and 1.98 along b, with a root mean square of 3.82. On their own k-mesh, these sums have 0.36 states per eV and atom at the Fermi level.", "The resistivity times λ is 14.4 × 10⁻¹⁶ Ω m² along a, 23.8 along c and 49.5 along b, with a harmonic mean of 22.8."]}, "run_times": {"this_property": ["r²SCAN single point with band energies (8 atoms, 240 k-points, bands at 81 k-points): 27 s on 4 vCPUs (Intel Xeon).", "r²SCAN single point with band energies, 9 runs (8 atoms, 240 k-points): from 13 s (bands at 192 k-points) to 55 s (bands at 1,773 k-points) on 16 vCPUs, summing to 3.5 min.", "BoltzTraP2, band interpolation and Boltzmann transport, 4 runs (8 atoms, 5 bands): from 4 s (81 irreducible k-points) to 13 s (1,326 irreducible k-points) on 4 vCPUs (AMD EPYC), summing to 27 s.", "BoltzTraP2, band interpolation and Boltzmann transport (8 atoms, 5 bands, 3,545 irreducible k-points): 34 s on 32 vCPUs (AMD EPYC).", "Together these used 79 vCPU-minutes."]}}